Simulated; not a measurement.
{"formula": "GdV6Sn6", "space_group": "P6/mmm", "property": "electric field gradients and quadrupole couplings", "method": {"name": "r²SCAN", "program": "dft", "known_error": "In our tests on 74 crystals, none a known magnet or with a U, 83 quadrupole couplings lay typically 10% from the measured ones, but small ones can be far off, and in four salts with nearly degenerate d orbitals Fe's Mössbauer splittings were mostly 1.6 to 3 times too large."}, "notes": ["The gradients are for atoms at rest. Vzz is the tensor's principal value of largest size. A coupling is the size of eQVzz/h, for the isotope's tabulated quadrupole moment Q (Stone, IAEA, INDC(NDS)-0833, 2021). A site's number counts its element's sites in the structure's order.", "Spin–orbit coupling is left out, which can move the gradients at and beside Gd and Sn. In our tests it moved some heavy elements' by next to nothing, and Bi's in Bi₂Se₃ by over half.", "The gradient at Gd is less sure than the known error says: in our tests on three metals, Gd's was 0.4 to 1.6 times the measured one.", "The remaining notes are on the crystal's structure and ground state.", "r²SCAN can give a metal moments that are too large, or that the real one lacks, and can choose the wrong order.", "r²SCAN's large moments on V made several metals' volumes over 5% too large in our tests."], "caution": "Some of these results are doubtful; see the notes after them.", "values": {"sites": {"Gd": {"Vzz_1e21_V_per_m2": 2.57, "asymmetry": 0.12, "isotope": "155Gd", "quadrupole_coupling_size_MHz": 79.0, "highest_NQR_line_MHz": 39.6}, "V": {"Vzz_1e21_V_per_m2": -3.86, "asymmetry": 0.69, "Vzz_axis": "at right angles to c", "isotope": "51V", "quadrupole_coupling_size_MHz": 4.85, "highest_NQR_line_MHz": 0.988}, "Sn1": {"Vzz_1e21_V_per_m2": -17.2, "asymmetry": 0.05}, "Sn2": {"Vzz_1e21_V_per_m2": -24.7, "asymmetry": 0.07}, "Sn3": {"Vzz_1e21_V_per_m2": 6.09, "asymmetry": 0.2}}}, "structure": {"cell": {"a": 5.578, "c": 9.249}, "sites": [["Gd", "1a", 0, 0, 0], ["V", "6i", 0.5, 0, 0.2479], ["Sn", "2c", "1/3", "2/3", 0], ["Sn", "2d", "1/3", "2/3", 0.5], ["Sn", "2e", 0, 0, 0.3356]], "relaxed_in": "r²SCAN", "starting_structure": "a calculated one from the Open Quantum Materials Database"}, "ground_state": {"method": "r²SCAN", "program": "dft", "energy_above_hull_meV_per_atom": 0, "magnetic_order": "ferrimagnetic"}, "notes_on_the_results": {"notes": ["By Löwdin's projections, V's d orbitals hold 3.96 electrons, and dxy + dx²−y² − (dxz + dyz)/2 − dz² is −0.09, with z along the axis of Vzz. These counts move charge from anions to cations, so they compare only between sites with like neighbours, and to about 0.03 electron. A positive imbalance makes Vzz more positive, but uneven p orbitals, which aren't counted, often outweigh it.", "At Gd, Sn1, Sn2 and Sn3, a coarser mesh of k-points may change the gradient by up to a quarter, or by 0.04 × 10²¹ V/m² where it is small.", "The gradients are those of the magnetic state, whose order, uneven filling of the orbitals or slight distortion can give a site a gradient or an asymmetry that the structure's symmetry forbids. Where it makes a site's atoms differ, the largest is given. Vzz runs from −3.86 to −3.46 at V. An NQR line leaves out the hyperfine field of that order, which would split it.", "The remaining notes are on the crystal's structure and ground state.", "In its magnetic order, a distortion strains the crystal by up to 0.6%, which is averaged out in the structure that is given."]}, "run_times": {"this_property": ["r²SCAN single point with electric field gradients, 2 runs (13 atoms, spin-polarised): 75 s (360 k-points) and 2.5 min (864 k-points) on 16 vCPUs (AMD EPYC).", "r²SCAN single point (13 atoms, 360 k-points, spin-polarised): 72 s on 16 vCPUs (AMD EPYC).", "Together these used 79 vCPU-minutes."]}}